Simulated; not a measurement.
{"material": "amorphous Si₈₄Ti₁₆ oxide", "nominal_atomic_percent": {"O": 66.67, "Si": 28.0, "Ti": 5.33}, "how_its_cells_were_made": "The learned potential PET-MAD-S 1.6 cooled 6 melts of about 100 atoms (starting temperature 4100 to 4500 K) at 90 to 98 K/ps, with its pressure corrected to DFT's, to 45% of their starting temperature, and then to 300 K in a few ps. VASP, in r²SCAN+rVV10 without spin, then relaxed each glass's atoms and volume at 0 K. Springs kept the hot anions from pairing. So fast a quench leaves more disorder than a real glass has, and the composition may really crystallise or unmix.", "cell": "Number 4 of 6. One cell's values scatter about the glass's.", "atoms_in_the_cell": {"O": 66, "Si": 28, "Ti": 5}, "structure": {"method": "A learned potential's quench, last relaxed in r²SCAN+rVV10 by our DFT code.", "cubic_cell_side_angstrom": 11.197, "positions_angstrom": {"O": [[2.19, 5.61, 8.21], [0.03, 9.93, 3.07], [7.09, 0.46, 4.11], [0.07, 7.51, 7.29], [5.13, 11.09, 2.7], [5.95, 2.47, 2.58], [1.5, 9.03, 5.42], [6.34, 5.09, 10.78], [4.27, 4.38, 2.46], [1.75, 4.87, 2.93], [4.6, 0.6, 8.43], [4.55, 8.64, 0.79], [6.65, 6.41, 6.14], [7.32, 7.6, 10.65], [3.81, 9.57, 9.68], [0.26, 6.46, 4.45], [2.18, 0.3, 1.35], [8.43, 9.61, 3.27], [7.68, 0.56, 1.8], [1.39, 0.28, 4.51], [4.24, 1.07, 10.94], [1.69, 5.01, 10.73], [7.42, 8.61, 8.2], [5.2, 6.91, 8.0], [11.2, 4.41, 7.18], [1.98, 8.91, 0.41], [10.59, 5.15, 2.24], [1.68, 3.17, 8.85], [2.34, 3.67, 6.35], [8.22, 3.41, 9.86], [11.03, 3.87, 4.58], [9.11, 3.18, 1.12], [10.32, 11.01, 5.73], [8.45, 5.76, 0.94], [9.81, 2.31, 6.38], [8.5, 9.95, 10.14], [2.43, 10.52, 7.68], [7.98, 7.06, 3.89], [9.58, 8.49, 5.35], [4.74, 4.5, 6.83], [4.21, 2.93, 4.66], [0.84, 7.26, 9.76], [0.22, 9.65, 8.89], [3.51, 6.85, 2.43], [5.29, 8.51, 3.36], [8.83, 0.4, 8.0], [6.79, 0.64, 9.85], [6.07, 6.7, 1.62], [3.9, 10.46, 5.09], [6.9, 9.09, 5.33], [8.92, 4.77, 5.89], [5.58, 2.89, 9.56], [9.33, 1.18, 10.5], [3.34, 7.03, 10.27], [6.86, 4.79, 8.23], [9.83, 0.78, 3.46], [10.84, 3.34, 10.43], [2.05, 2.55, 0.17], [1.77, 0.36, 9.97], [3.47, 5.48, 4.74], [9.59, 7.74, 9.32], [6.12, 4.52, 4.36], [4.87, 9.47, 7.26], [8.35, 4.41, 3.26], [2.66, 9.49, 3.14], [0.24, 0.84, 7.87]], "Si": [[10.22, 3.84, 6.0], [5.19, 3.56, 3.5], [9.11, 4.62, 1.88], [5.31, 1.3, 9.71], [8.44, 0.02, 3.16], [8.19, 8.46, 9.62], [2.62, 1.05, 11.18], [10.06, 0.84, 7.0], [4.86, 7.67, 2.04], [6.75, 4.02, 9.63], [1.16, 10.95, 8.61], [6.33, 0.95, 2.66], [1.54, 4.22, 7.63], [8.22, 8.52, 4.48], [3.94, 10.32, 8.25], [5.83, 5.59, 7.29], [2.05, 6.21, 9.72], [11.01, 11.1, 4.23], [11.07, 8.07, 8.8], [2.37, 10.14, 4.63], [3.71, 4.14, 5.66], [7.04, 6.3, 0.39], [0.29, 5.07, 3.58], [3.4, 8.54, 10.86], [1.24, 3.5, 10.38], [8.35, 0.27, 9.58], [3.23, 5.43, 3.13], [9.38, 2.77, 10.79]], "Ti": [[0.08, 7.88, 5.55], [1.52, 9.91, 1.86], [6.14, 8.19, 7.06], [7.7, 5.4, 4.65], [5.45, 10.06, 4.22]]}}, "density": {"method": "The volume that VASP's r²SCAN+rVV10 gave after the learned potential's quench.", "known_error": "It was 4% from the measured density (root mean square) in 45 oxide glasses and dense films.", "g_per_cm3": 2.46}, "thermal_conductivity": {"method": "Calculated by the harmonic theory of Allen and Feldman, in r²SCAN+rVV10 without spin, by our plane-wave PAW DFT code. That relaxed the cell's atoms again at its volume, to 0.003 eV/Å, and found its force constants by perturbation theory, at 500 eV and Γ. They were interpolated to 4×4×4 wavevectors, with the long-ranged forces of the Born charges. A mode's diffusivity sums its couplings to the others by the heat flux, and we gave that sum's delta function a Gaussian's standard deviation of 1.5 meV, which is four spacings of the lower half of the modes. The modes have Bose–Einstein statistics, and the structure is frozen at every temperature. Anharmonicity, the long free paths of sound waves, any electrons' heat and a film's interfaces are left out.", "known_error": "It usually reads low, and it failed its check on films. For about 55 bulk oxide glasses at room temperature, it gave a median 0.8 of the measured value, and 0.65 to 1.1 for eight in ten. About a quarter of those were measured as diffusivities, which we multiplied by our own heat capacities. For 19 oxide and nitride films the median was 0.8 too, but that range was 0.5 to 1.6, and it predicted the changes between one laboratory's films no better than assuming none. In–Zn and In–Ga–Zn oxides read 0.45 to 0.75, and no oxide of Hf or Zr could be checked. Other temperatures are nearly unchecked, and the cold values can be much lower still, as Si₃N₄'s was at 100 K.", "at_300_k_w_per_m_k": 0.943, "along_x_y_and_z_at_300_k_w_per_m_k": [1.06, 0.992, 0.78], "by_temperature_w_per_m_k": {"100 K": 0.488, "150 K": 0.668, "200 K": 0.791, "250 K": 0.878, "300 K": 0.943, "400 K": 1.03, "500 K": 1.09, "600 K": 1.12}}, "dielectric_response": {"method": "Perturbation theory in r²SCAN+rVV10 by our DFT code, on a shifted 2×2×2 mesh, with the ions' part from the harmonic modes at Γ. One soft mode can dominate that part in a cell.", "known_error": "These weren't themselves checked against measurements. In 356 oxide cells both constants were a median 2% above those of a method in VASP, whose static constant erred by about 25% against measured oxides. That one was 1.6 to 1.8 times too high for five of nine films with much La or Zr, and only 0.4 to 0.6 of the four highest measured constants, those of Nb₂O₅, SrTa₂O₆, LaLuO₃ and a bismuth borate.", "electronic_dielectric_constant": 2.47, "static_dielectric_constant": 4.77, "mean_born_charges_e": {"O": -1.71, "Si": 3.35, "Ti": 3.77}}, "run_times": ["r²SCAN+rVV10 relaxation, perturbation theory with a field and Allen–Feldman sums in our DFT code (99 atoms): 433 s on 16 vCPUs (AMD EPYC)."]}